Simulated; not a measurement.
{"formula": "Nb4RhIr3", "space_group": "Pmmm", "property": "surface energy and work function", "of": {"face": "(0 1 0)", "terminations": ["Nb2Ir2, with Nb2RhIr at 2.02 Å beneath it as cut", "Nb2RhIr, with Nb2Ir2 at 2.02 Å beneath it as cut"]}, "method": {"name": "r²SCAN on a slab", "program": "dft", "known_error": "In our r²SCAN tests, work functions were 0.2 eV too low on average and up to 0.7 (37 faces of 16 crystals), and five elements' mean surface energies within 21% of measurement; compounds' are untested."}, "notes": ["The surface stress is rough: in our test on one face of a metal, it went from 0.8 to 1.9 N/m with the mesh and the thickness.", "The slab's two sides differ, so its energy and stress are their means, and any pair of numbers is in the order of the terminations.", "The slab is bare and stoichiometric. A learned potential (PET-OMat) chose its cut and starting positions, from which r²SCAN relaxed it, with its middle held. A reconstruction may have been missed, and no other thickness was tried.", "The values leave out spin–orbit coupling."], "structure": {"cell": {"a": 3.869, "b": 4.043, "c": 8.074}, "sites": [["Nb", "1a", 0, 0, 0], ["Nb", "1c", 0, 0, 0.5], ["Nb", "2r", 0, 0.5, 0.251], ["Rh", "1f", 0.5, 0.5, 0], ["Ir", "1h", 0.5, 0.5, 0.5], ["Ir", "2s", 0.5, 0, 0.2487]], "relaxed_in": "r²SCAN", "starting_structure": "a calculated one from the Alexandria database", "slab": {"atoms": 24, "thickness_A": 12.1, "surface_cell": {"a": 3.87, "b": 8.07, "gamma": 90.0}}}, "values": {"mean_surface_energy_J_per_m2": 2.83, "work_function_eV": [4.54, 4.42], "mean_tensile_surface_stress_averaged_over_directions_N_per_m": 4.0, "outer_atoms_move_out_from_slab_middle_A": [{"Nb": 0.0, "Ir": -0.12}, {"Nb": -0.02, "Rh": -0.1, "Ir": -0.1}]}, "ground_state": {"method": "r²SCAN", "program": "dft", "energy_above_hull_meV_per_atom": 16, "magnetic_order": "none"}, "notes_on_the_results": {"notes": ["The cut breaks 19.2 Nb–Ir (2.80 Å), 12.8 Nb–Nb (2.85 to 2.86 Å), 6.4 Ir–Ir (2.86 Å), 6.4 Nb–Rh (2.80 Å) and 6.4 Rh–Ir (2.85 Å) bonds per nm², for the two new faces together."]}, "run_times": {"this_property": ["The learned potential PET-OMat, first guess at the structure, which DFT may not use (8 atoms): 12 s on 4 vCPUs (AMD EPYC).", "The learned potential PET-OMat, screening and relaxations of candidate slabs, 3 runs (at most 112 atoms): from 33 s (1 face) to 2.3 min (12 faces) on 16 vCPUs (AMD EPYC), summing to 3.6 min.", "r²SCAN relaxation in a fixed cell, 3 runs (cell with vacuum): from 41 s (16 atoms, 90 k-points, 4 steps) to 3.8 min (40 atoms, 28 k-points, 10 steps) on 16 vCPUs (Intel Xeon), summing to 6.8 min.", "r²SCAN single point, 6 runs: from 14 s (8 atoms, 1,666 k-points) to 93 s (40 atoms, 60 k-points, cell with vacuum) on 16 vCPUs (Intel Xeon), summing to 4.5 min.", "Together these used 4.0 vCPU-hours.", "These runs were for 3 cuts of its faces together."]}}